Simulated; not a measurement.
{"material": "amorphous Ge₂₄Se₅₄Te₂₂", "nominal_atomic_percent": {"Ge": 24.0, "Se": 54.0, "Te": 22.0}, "how_its_cells_were_made": "A learned potential (a NEP) cooled 6 melts of about 100 atoms (starting temperature 1200 K) at 0.7 K/ps, under 0.3 GPa, and another, PET-MAD, annealed them. VASP, in r²SCAN+rVV10 without spin, then relaxed each glass's atoms and volume at 0 K. The melts were cooled under a load, which was chosen to bring six trial glasses near their measured densities. So fast a quench leaves more disorder than a real glass has, and the composition may really crystallise or unmix.", "cell": "Number 5 of 6. One cell's values scatter about the glass's.", "atoms_in_the_cell": {"Ge": 24, "Se": 54, "Te": 22}, "structure": {"method": "A learned potential's quench, last relaxed in r²SCAN+rVV10 by our DFT code.", "cubic_cell_side_angstrom": 14.808, "positions_angstrom": {"Ge": [[9.81, 2.55, 14.02], [11.52, 7.48, 7.48], [7.94, 11.47, 3.41], [1.47, 11.28, 1.74], [12.03, 2.58, 1.77], [8.57, 0.77, 3.83], [6.71, 13.49, 12.38], [2.63, 5.45, 1.3], [5.92, 6.54, 3.11], [1.58, 3.08, 9.27], [9.1, 12.97, 6.44], [13.04, 10.48, 14.81], [0.48, 1.44, 2.68], [3.14, 12.18, 7.41], [7.31, 1.85, 11.02], [11.3, 13.29, 9.55], [8.65, 6.81, 7.79], [1.02, 13.43, 4.8], [1.82, 10.01, 5.04], [13.6, 1.13, 9.42], [8.45, 4.0, 2.38], [10.14, 11.54, 12.57], [4.52, 2.56, 8.47], [12.56, 8.96, 11.79]], "Se": [[6.4, 12.49, 1.98], [0.32, 4.17, 10.94], [8.43, 0.37, 6.4], [4.41, 13.0, 12.01], [13.85, 8.01, 10.03], [7.4, 11.42, 5.7], [14.56, 13.98, 10.35], [6.75, 3.13, 9.11], [13.44, 12.31, 9.14], [14.03, 10.59, 12.69], [10.61, 3.64, 3.31], [14.14, 0.2, 4.35], [7.02, 2.85, 3.85], [0.23, 0.63, 0.46], [7.46, 7.77, 13.12], [3.94, 10.86, 5.59], [1.98, 14.17, 6.8], [9.99, 12.66, 3.13], [10.73, 10.98, 0.02], [14.76, 2.31, 7.72], [8.11, 3.96, 0.04], [12.23, 7.06, 13.25], [7.53, 14.39, 10.37], [9.61, 11.96, 8.56], [3.2, 4.57, 8.39], [13.0, 9.2, 8.22], [13.9, 11.67, 1.81], [4.85, 1.72, 6.29], [1.79, 10.83, 8.78], [11.03, 12.33, 5.2], [14.72, 11.39, 5.28], [13.96, 3.42, 2.83], [2.19, 11.25, 14.29], [4.89, 4.9, 1.67], [1.65, 4.15, 14.34], [6.65, 0.28, 14.22], [11.95, 0.24, 1.54], [1.97, 9.19, 2.8], [7.79, 11.5, 13.07], [2.17, 7.5, 0.15], [10.99, 13.63, 11.91], [11.44, 0.64, 8.54], [1.16, 8.16, 6.33], [10.49, 6.31, 9.27], [3.07, 1.31, 9.9], [8.23, 6.36, 2.62], [9.67, 8.58, 6.49], [1.21, 5.5, 3.25], [13.93, 2.24, 11.53], [2.8, 1.84, 3.04], [5.0, 13.05, 8.55], [10.45, 9.75, 11.03], [7.93, 9.44, 2.14], [11.95, 3.49, 14.41]], "Te": [[6.09, 0.04, 3.01], [6.45, 7.41, 9.12], [11.21, 8.23, 2.6], [2.77, 13.18, 2.89], [12.73, 5.82, 5.88], [5.83, 6.06, 5.71], [9.6, 0.26, 0.46], [7.05, 5.96, 11.38], [9.71, 2.74, 11.46], [13.29, 8.04, 4.38], [5.55, 2.15, 12.9], [5.22, 9.06, 12.98], [2.61, 6.36, 5.22], [3.66, 13.4, 14.44], [2.86, 3.07, 5.27], [2.34, 1.66, 14.23], [3.62, 9.65, 10.31], [8.21, 4.79, 6.22], [3.45, 6.98, 12.83], [13.2, 7.82, 0.67], [5.42, 9.04, 2.46], [5.9, 10.7, 9.12]]}}, "density": {"method": "The volume that VASP's r²SCAN+rVV10 gave after the learned potential's quench.", "known_error": "It was about 4% under the measured density in 32 chalcogenide glasses and films.", "g_per_cm3": 4.51}, "thermal_conductivity": {"method": "Calculated by the harmonic theory of Allen and Feldman, in r²SCAN+rVV10 without spin, by our plane-wave PAW DFT code. That relaxed the cell's atoms again at its volume, to 0.003 eV/Å, and found its force constants by perturbation theory, at 300 eV and Γ. They were interpolated to 4×4×4 wavevectors, with the long-ranged forces of the Born charges. A mode's diffusivity sums its couplings to the others by the heat flux, and we gave that sum's delta function a Gaussian's standard deviation of 0.35 meV, which is four spacings of the lower half of the modes. The modes have Bose–Einstein statistics, and the structure is frozen at every temperature. Anharmonicity, the long free paths of sound waves, any electrons' heat and a film's interfaces are left out.", "known_error": "It usually reads low, and it failed its check on changes. For about 35 chalcogenide glasses and films at room temperature, it gave a median of about 0.75 of the measured value, and 0.6 to 1.15 for eight in ten. Most bulk selenides read about 0.7, as did Ge₂Sb₂Te₅, the best-measured film, while one laboratory's films and two Te-rich glasses mostly read high. It followed the changes among bulk Ge–Ga–Se glasses, but among like tellurides it did worse than assuming none. Other temperatures are unchecked, and many such glasses soften or crystallise below 600 K.", "at_300_k_w_per_m_k": 0.131, "along_x_y_and_z_at_300_k_w_per_m_k": [0.132, 0.116, 0.143], "by_temperature_w_per_m_k": {"100 K": 0.12, "150 K": 0.126, "200 K": 0.129, "250 K": 0.13, "300 K": 0.131, "400 K": 0.131, "500 K": 0.132, "600 K": 0.132}}, "dielectric_response": {"method": "Perturbation theory in r²SCAN+rVV10 by our DFT code, on one shifted k-point, with the ions' part from the harmonic modes at Γ. One soft mode can dominate that part in a cell.", "known_error": "These weren't checked against measurements, and defect levels in a quenched cell's gap can inflate them. In 99 chalcogenide cells the electronic constant was a median 6% above that of a method in VASP, and the static one 9%. In this cell, the program warned that the k-points may be too few for this response.", "electronic_dielectric_constant": 7.9, "static_dielectric_constant": 11.7, "mean_born_charges_e": {"Ge": 2.39, "Se": -1.21, "Te": 0.36}}, "run_times": ["r²SCAN+rVV10 relaxation, perturbation theory with a field and Allen–Feldman sums in our DFT code (100 atoms): 1,710 s on 16 vCPUs (AMD EPYC)."]}